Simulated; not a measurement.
{"formula": "Au3ZnSb2", "space_group": "I4/mmm", "property": "orbital make-up of the electronic states", "method": {"name": "r²SCAN, with Löwdin's projections of the states", "program": "our DFT code", "known_error": "In our tests on 61 crystals, our DFT code and VASP agreed within 0.05 eV on a centre and 1 point on a share nine times in ten, but another choice of orbitals often changes a share by 10 to 60% of itself, and typically moves a centre by 0.1 eV, or by 0.3 for an early metal's d and 0.7 for a metal's p."}, "notes": ["Our DFT code projects the states on free atoms' orbitals, made orthogonal by Löwdin's method, and our own script averages over energy, so counts and shares are approximate.", "A shell's centre is the mean energy of the middle 80% of its filled states, over all its element's atoms, and its marks are the means around their 10% and 90% points. Its count includes its share of the bonds, so a formally empty shell has one too.", "In our tests against measurement (in arXiv:1505.05245 and arXiv:2007.11150), r²SCAN put the d states of Zn and Cd 1.6 to 3.2 eV too high.", "Energies are from the Fermi level, and states are counted down to −12 eV, or −17 for Zn 3d, Sb 5s and Sb 5p. A shell may have gaps between its marks, so its centre is a mean and needn't be a level. Weight in a distant band can pull a mark far out, and the centre too.", "Densities of states are of both spins, and are converged to about 5%, except beside narrow peaks and in dips. Those at the Fermi level are averaged over about 0.1 eV, so beside a steep edge they take in its tail.", "The rest of the states lies in shells that aren't named, such as most elements' outer s, or in no orbital, as between the atoms. Most metals' empty p shells aren't projected on, so their neighbours' counts and shares take in part of that weight.", "These states are calculated without spin–orbit coupling, which would split Au 5d and Sb 5p."], "structure": {"cell": {"a": 3.975, "c": 16.618}, "sites": [["Au", "2a", 0, 0, 0], ["Au", "4e", 0, 0, 0.3412], ["Zn", "2b", 0, 0, 0.5], ["Sb", "4e", 0, 0, 0.1623]], "relaxed_in": "r²SCAN", "starting_structure": "a calculated one from the Alexandria database"}, "values": {"filled_shells": {"Au 5d": {"electrons_per_atom": 9.7, "centre_eV": -4.76, "lower_mark_eV": -6.0, "upper_mark_eV": -3.5}, "Zn 3d": {"electrons_per_atom": 10.0, "centre_eV": -7.38, "lower_mark_eV": -7.6, "upper_mark_eV": -6.9}, "Sb 5s": {"electrons_per_atom": 1.8, "centre_eV": -9.38, "lower_mark_eV": -11.2, "upper_mark_eV": -2.7}, "Sb 5p": {"electrons_per_atom": 3.5, "centre_eV": -3.54, "lower_mark_eV": -6.6, "upper_mark_eV": -0.5}}, "states_at_the_fermi_level_per_eV_per_atom": 0.41, "mean_states_per_eV_per_atom_in_ranges_from_the_fermi_level": {"−1.5 to 0 eV": 0.41, "−0.3 to 0 eV": 0.4, "0 to 0.3 eV": 0.42, "0 to 1.5 eV": 0.37}, "shares_at_the_fermi_level_percent": {"Sb 5p": 57, "Au 5d": 13, "Sb 5s": 3, "the rest": 27}, "states_at_the_fermi_level_per_eV_per_atom_of_its_element": {"Au 5d": 0.11, "Zn 3d": 0.004, "Sb 5s": 0.031, "Sb 5p": 0.71}}, "ground_state": {"method": "r²SCAN", "program": "our DFT code", "energy_above_hull_meV_per_atom": 111, "magnetic_order": "none"}, "notes_on_the_results": {"notes": ["Within 1.5 eV of the Fermi level the density of states, per eV and atom and averaged over about 0.1 eV, is highest (0.44) at −0.60 eV. Within 1.5 eV of the Fermi level it is lowest (0.32) at +1.45 eV."]}, "run_times": {"this_property": ["Our DFT code, r²SCAN single point with density of states (6 atoms, 9×9×9 k-mesh, 17×17×17 k-mesh for the density of states): 21 s on 16 vCPUs (Intel Xeon)."]}}